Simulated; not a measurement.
{"formula": "Ba2GeBiAs", "space_group": "P2_1/m", "property": "orbital make-up of the electronic states", "method": {"name": "r²SCAN+rVV10, with Löwdin's projections of the states", "program": "our DFT code", "known_error": "In our tests on 61 crystals, our DFT code and VASP agreed within 0.05 eV on a centre and 1 point on a share nine times in ten, but another choice of orbitals often changes a share by 10 to 60% of itself, and typically moves a centre by 0.1 eV, or by 0.3 for an early metal's d and 0.7 for a metal's p."}, "notes": ["Our DFT code projects the states on free atoms' orbitals, made orthogonal by Löwdin's method, and our own script averages over energy, so counts and shares are approximate.", "A shell's centre is the mean energy of the middle 80% of its filled states, over all its element's atoms, and its marks are the means around their 10% and 90% points. Its count includes its share of the bonds, so a formally empty shell has one too.", "Energies are from the Fermi level, and states are counted down to −17 eV. A shell may have gaps between its marks, so its centre is a mean and needn't be a level. Weight in a distant band can pull a mark far out, and the centre too.", "Densities of states are of both spins, and are converged to about 5%, except beside narrow peaks and in dips. Those at the Fermi level are averaged over about 0.1 eV, so beside a steep edge they take in its tail.", "The rest of the states lies in shells that aren't named, such as most elements' outer s, or in no orbital, as between the atoms. Most metals' empty p shells aren't projected on, so their neighbours' counts and shares take in part of that weight.", "The empty d shell of Ba is projected on for the shares, and not for the counts.", "The d shell of Ba is wide enough to take in part of the neighbours' states, so its weight at the Fermi level can be too high.", "These states are calculated without spin–orbit coupling, which would split Ba 5p and Bi 6p."], "values": {"filled_shells": {"Ba 5p": {"electrons_per_atom": 6.0, "centre_eV": -13.81, "lower_mark_eV": -14.1, "upper_mark_eV": -13.2}, "Ge 4s": {"electrons_per_atom": 1.6, "centre_eV": -8.4, "lower_mark_eV": -11.8, "upper_mark_eV": -4.0}, "Ge 4p": {"electrons_per_atom": 2.9, "centre_eV": null, "lower_mark_eV": null, "upper_mark_eV": -0.9}, "Bi 6s": {"electrons_per_atom": 1.8, "centre_eV": -10.7, "lower_mark_eV": -11.6, "upper_mark_eV": -7.5}, "Bi 6p": {"electrons_per_atom": 4.0, "centre_eV": -2.02, "lower_mark_eV": -4.7, "upper_mark_eV": -0.7}, "As 4s": {"electrons_per_atom": 1.7, "centre_eV": -10.09, "lower_mark_eV": -12.6, "upper_mark_eV": -6.8}, "As 4p": {"electrons_per_atom": 4.5, "centre_eV": -2.02, "lower_mark_eV": -5.1, "upper_mark_eV": -0.9}}, "states_at_the_fermi_level_per_eV_per_atom": 0.13, "mean_states_per_eV_per_atom_in_ranges_from_the_fermi_level": {"−1.5 to 0 eV": 0.62, "−0.3 to 0 eV": 0.18, "0 to 0.3 eV": 0.13, "0 to 1.5 eV": 0.33}, "shares_at_the_fermi_level_percent": {"Bi 6p": 32, "Ba 5d": 21, "Ge 4p": 19, "As 4p": 14, "Ge 4s": 6, "Bi 6s": 2, "the rest": 6}, "states_at_the_fermi_level_per_eV_per_atom_of_its_element": {"Ba 5d": 0.068, "Ge 4s": 0.039, "Ge 4p": 0.12, "Bi 6s": 0.011, "Bi 6p": 0.2, "As 4s": 0.001, "As 4p": 0.089}}, "structure": {"cell": {"a": 7.725, "b": 4.728, "c": 10.344, "beta": 106.24}, "sites": [["Ba", "2e", 0.2339, 0.25, 0.407], ["Ba", "2e", 0.243, 0.25, 0.9806], ["Ge", "2e", 0.5277, 0.25, 0.8003], ["Bi", "2e", 0.6731, 0.25, 0.3103], ["As", "2e", 0.8395, 0.25, 0.8075]], "relaxed_in": "r²SCAN+rVV10", "starting_structure": "a calculated one from the Alexandria database"}, "ground_state": {"method": "r²SCAN+rVV10", "program": "our DFT code", "energy_above_hull_meV_per_atom": 62, "magnetic_order": "none"}, "notes_on_the_results": {"notes": ["Part of Ge 4p lies far down, among the s bands, which pull its lower mark down to −9.6 eV, and can pull its centre too, which comes out at −3.13 eV, so neither is given as a value.", "Within 1.5 eV of the Fermi level the density of states, per eV and atom and averaged over about 0.1 eV, is highest (1.53) at −1.40 eV. It stays above half of that from −1.53 to −1.12 eV, which reaches beyond those 1.5 eV. Within 1.5 eV of the Fermi level it is lowest (0.10) at +0.05 eV.", "The remaining notes are on the crystal's structure and ground state.", "Spin–orbit coupling takes the ground state's density of states at the Fermi level from 0.13 to 0.15 per eV per atom."]}, "run_times": {"this_property": ["Our DFT code, r²SCAN+rVV10 single point with density of states, 2 runs (10 atoms, 160 k-points, 882-point k-mesh for the density of states): 55 to 68 s each on 16 vCPUs (AMD EPYC).", "Of these, the runs added for the analysis of the shells (methods run: r²SCAN+rVV10) used 15 vCPU-minutes.", "Of these, the runs added for the analysis of the Fermi level (methods run: r²SCAN+rVV10) used 18 vCPU-minutes.", "A calculation may also rest on runs that weren't added for it."]}}